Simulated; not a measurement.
{"formula": "GdSi", "space_group": "Pnma", "property": "relaxed structure and ground state", "method": {"name": "PBEsol", "program": "dft", "in_general": "The crystal is relaxed with density functional theory in a plane-wave PAW code, using PBEsol, a GGA functional, with spin. DFT starts from a learned potential's guess (PET-MAD or PET-OMat) where that lies near the starting structure, and from the starting structure too where the guess goes far. A few collinear magnetic orders are tried wherever a moment survives, and the relaxation keeps the starting symmetry unless such an order lowers it. All this is at 0 K, for perfectly ordered crystals, without zero-point energy, spin–orbit coupling, a Hubbard U or long-range dispersion forces."}, "structure": {"cell": {"a": 7.914, "b": 3.826, "c": 5.695}, "sites": [["Gd", "4c", 0.1792, 0.25, 0.1144], ["Si", "4c", 0.037, 0.25, 0.627]], "relaxed_in": "PBEsol", "starting_structure": "a measured one from the Crystallography Open Database", "before_relaxation": {"space_group": "Pnma", "cell": {"a": 7.973, "b": 3.858, "c": 5.753}, "sites": [["Gd", "4c", 0.1791, 0.25, 0.1143], ["Si", "4c", 0.0371, 0.25, 0.6269]]}}, "values": {"volume_Å3_per_atom": 21.56, "density_g_per_cm3": 7.14, "formation_energy_eV_per_atom": -0.871, "band_gap_eV": 0.0, "magnetic_order": "antiferromagnetic", "net_spin_moment_μB_per_formula_unit": 0.0, "largest_atomic_spin_moment_μB": 7.03}, "measured": ["Measured at an unlisted temperature: a = 7.973 Å, b = 3.858 Å and c = 5.753 Å (Nagaki and Simon, Acta Crystallographica C, 1990; COD 9007791). The relaxed volume is 2.6% smaller. In the measured cell, the relaxed fractional coordinates put every atom within 0.01 Å of its measured place."], "notes_on_the_results": {"notes": ["Relaxed GdSi: space group Pnma, 8 atoms in the primitive cell, 21.56 Å³ per atom, 7.14 g/cm³", "Neighbours: Gd has 7 Si at 2.95 to 3.15 Å and 6 Gd (4 at 3.61 and 2 at 3.66 Å). Si has 2 Si at 2.47 Å (102° apart) and 7 Gd at 2.95 to 3.15 Å.", "Formation energy: −0.871 eV per atom, from hcp Gd (space group P6_3/mmc, antiferromagnetic in PBEsol, unlike the real metal) and Si (space group Fd-3m).", "Magnetism: antiferromagnetic, with no net moment. Spins are opposed in half of the Gd–Gd pairs at 3.61 Å and in half at 3.66 Å. The moments within atomic spheres, whose radii are about 0.4 of each atom's shortest bond and so grow with it, are Gd ±7.03 μB.", "This is the lowest state found from 13 collinear starts. On the structure relaxed from parallel spins, rougher runs with fewer k-points give the states these energies in meV per Gd, by the share of Gd–Gd pairs that are opposed: this order (half at 3.61 Å, half at 3.66 Å, all at 4.24 Å, none at 5.69 Å and 1/3 at 5.72 Å), −7.2; half at 3.61 Å, half at 3.66 Å, none at 4.24 Å, none at 5.69 Å and 2/3 at 5.72 Å, −4.9; half at 3.61 Å, half at 3.66 Å, half at 4.24 Å, none at 5.69 Å and half at 5.72 Å, −3.2; parallel, 0; all at 3.61 Å, none at 3.66 Å, all at 4.24 Å, none at 5.69 Å and all at 5.72 Å, +9.7. With each relaxed and with the full k-points, this state lies 5.0 meV per Gd below parallel spins. The list leaves out further states, from +0.2 up.", "Band gap (PBEsol): none, so it is a metal. The density of states at the Fermi level, averaged over about 0.1 eV, is 0.46 per eV per atom."]}, "run_times": {"this_calculation": ["PBEsol single point, 11 runs (8 atoms, spin-polarised): from 6 s (48 k-points) to 35 s (560 k-points) on 4 vCPUs, summing to 2.9 min.", "PBEsol single point, 10 runs (16 atoms, spin-polarised): from 5 s (96 k-points, light settings) to 28 s (280 k-points) on 16 vCPUs (AMD EPYC), summing to 1.7 min.", "PBEsol relaxation, 2 runs (spin-polarised): 10 s (8 atoms, 210 k-points, 6 steps) and 12 s (16 atoms, 120 k-points, 5 steps) on 16 vCPUs (AMD EPYC).", "PBEsol single point with band energies (16 atoms, 280 k-points, bands at 172 k-points, spin-polarised): 26 s on 16 vCPUs (AMD EPYC).", "Together these used 52 vCPU-minutes."]}}